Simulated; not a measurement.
{"formula": "GaSiAsS", "space_group": "P3m1", "property": "electronic permittivity and Born charges", "method": {"name": "HSE06 perturbation theory, with the ions held, on the structure from r²SCAN+rVV10", "program": "dft", "known_error": "In our tests of HSE06 on 19 crystals without moments, the electronic permittivity was typically 2% from the measured one, and at worst 35% too low."}, "notes": ["The indices and the reflectance, at normal incidence, hold well below the gap and above the vibrations, and the polarisability is by Clausius and Mossotti's relation. A single permittivity is a mean over directions, and the single index and the reflectance follow from the mean electronic permittivity. The principal indices are listed lowest first, and the birefringence is their spread.", "Tensors have x along a and y in the plane of a and b, and a Born tensor is that of the atom at its site's listed position, with a row for each direction of the field.", "The structure's stability wasn't tested in HSE06.", "The remaining notes are on the crystal's structure and ground state.", "The gap in r²SCAN+rVV10 is typically 20 to 30% too narrow, by our tests."], "caution": "Some of these results are doubtful; see the notes after them.", "values": {"electronic_permittivity": 7.36, "refractive_index": 2.71, "principal_refractive_indices": [2.352, 2.878, 2.878], "birefringence": 0.525, "reflectance_below_the_gap": 0.213, "electronic_polarisability_Å3_per_formula_unit": 14.6, "electronic_permittivity_tensor": [[8.28, 0, 0], [0, 8.28, 0], [0, 0, 5.53]], "born_charges_e": [{"site": "Ga", "mean": 2.04, "tensor": [[2.44, 0, 0], [0, 2.44, 0], [0, 0, 1.24]]}, {"site": "Si", "mean": 0.84, "tensor": [[1.23, 0, 0], [0, 1.23, 0], [0, 0, 0.07]]}, {"site": "As", "mean": -0.87, "tensor": [[-1.19, 0, 0], [0, -1.19, 0], [0, 0, -0.22]]}, {"site": "S", "mean": -2.02, "tensor": [[-2.48, 0, 0], [0, -2.48, 0], [0, 0, -1.09]]}]}, "structure": {"cell": {"a": 3.645, "c": 7.796}, "sites": [["Ga", "1a", 0, 0, 0], ["Si", "1a", 0, 0, 0.306], ["As", "1b", "1/3", "2/3", 0.4453], ["S", "1c", "2/3", "1/3", 0.8679]], "relaxed_in": "r²SCAN+rVV10", "starting_structure": "a calculated one from the Alexandria database"}, "ground_state": {"method": "r²SCAN+rVV10", "program": "dft", "energy_above_hull_meV_per_atom": 82, "magnetic_order": "none"}, "notes_on_the_results": {"notes": ["Where the gap without exact exchange is narrow or closed, as it is here, HSE06's electronic permittivity can be far off."]}, "run_times": {"this_property": ["HSE06 single point (4 atoms, 75 k-points): 9 s on 16 vCPUs (Intel Xeon).", "HSE06 DFPT permittivity and Born charges with their ground state (4 atoms, 75 k-points, 864-point k-mesh for the field's response in a reduced basis, 1,176-point k-mesh for the sum of the electric susceptibility, 32-point k-mesh for the exact exchange in that response): 17 min on 16 vCPUs (Intel Xeon).", "Together these used 4.5 vCPU-hours."]}}